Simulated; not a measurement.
{"formula": "Ca2CdSnCl8", "space_group": "P2/m", "property": "refractive index and optical absorption", "method": {"name": "r²SCAN+rVV10 by independent particles, moved to HSE06's gap, without excitons, local fields, phonons or spin–orbit coupling", "program": "dft", "known_error": "In our tests on 54 crystals with direct gaps over 1.2 eV, it missed the refractive index measured below the gap by 3% on average, while Abbe numbers were about a quarter too high, and absorption near the edge was often only half the measured."}, "notes": ["The onsets rest on HSE06's gap, which is too narrow in such halides, and leave out excitons, which lower a real edge and so take back part of that error. In our tests on five, that gap lay from 1.5 eV under the measured edge of absorption to 0.3 above it.", "Coordinates of k are in the reciprocal axes of the conventional cell.", "The remaining notes are on the crystal's structure and ground state.", "The gap of a halide in r²SCAN+rVV10 is typically 25 to 35% too narrow, by our tests."], "caution": "Some of these results are doubtful; see the notes after them.", "values": {"refractive_index_at_long_wavelengths": 1.85, "electronic_permittivity": 3.43, "refractive_index_at_589_nm": 1.9, "refractive_index_at_589_nm_by_polarisation": {"at 39° from a": 1.87, "at 39° from c": 1.9, "along b": 1.93}, "birefringence_at_long_wavelengths": 0.054, "birefringence_at_589_nm": 0.057, "abbe_number": 24, "onset_of_direct_absorption_at_1_per_μm_eV": 4.48, "onset_above_band_gap_eV": 0.25, "onset_of_direct_absorption_at_10_per_μm_eV": 4.62, "direct_absorption_at_589_nm_per_μm": 0, "efficiency_of_an_ideal_solar_cell_0.5_μm_thick_by_direct_absorption_percent": 0.0}, "structure": {"cell": {"a": 6.145, "b": 8.269, "c": 6.436, "beta": 89.96}, "sites": [["Ca", "2i", 0, 0.2433, 0], ["Cd", "1g", 0.5, 0, 0.5], ["Sn", "1h", 0.5, 0.5, 0.5], ["Cl", "2m", 0.2463, 0, 0.1635], ["Cl", "2n", 0.2356, 0.5, 0.1443], ["Cl", "4o", 0.2597, 0.233, 0.6549]], "relaxed_in": "r²SCAN+rVV10", "starting_structure": "a calculated one from the Alexandria database"}, "ground_state": {"method": "r²SCAN+rVV10", "program": "dft", "energy_above_hull_meV_per_atom": 35, "magnetic_order": "none"}, "notes_on_the_results": {"notes": ["Every transition is moved up by 0.64 eV, which makes the least direct gap 4.44 eV, as in HSE06. The band gap in HSE06 is 4.23 eV, and without phonons nothing is absorbed between the two.", "The transition across r²SCAN+rVV10's least direct gap, at the zone-boundary point k = (0.5, 0, 0), is weak: its Kane energy 2|p|²/m is 0.62 eV, as a mean over polarisations. The first transition at that point whose mean Kane energy is 1 eV or more lies 0.52 eV higher.", "Some polarisation reaches 1 per μm at 4.45 eV, and at 4.66 eV all of them do, a spread of 0.21 eV. The first polarisation lies at 26° from a and the last along b, 90° apart.", "Up to 11 eV, the mean ε₂, smoothed by 0.1 eV, has peaks of 2.9 at 5.2 eV, 4.7 at 7.8 eV and 3.6 at 10.3 eV.", "Spin–orbit coupling, which is left out, narrows the least direct gap by 0.07 eV, and may move the onsets by as much."]}, "run_times": {"this_property": ["HSE06 single point with band energies (12 atoms, 3×3×3 k-mesh, bands at 9 k-points): 14 s on 16 vCPUs (Intel Xeon).", "r²SCAN+rVV10 single point with independent-particle optics (12 atoms, 60 k-points, 124 bands, k·p interpolation between the k-points): 86 s on 4 vCPUs (Intel Xeon).", "r²SCAN+rVV10 single point with independent-particle optics (12 atoms, 60 k-points, 1 k-point for the optics, 40 empty bands): 46 s on 4 vCPUs (Intel Xeon).", "Together these used 13 vCPU-minutes."]}}